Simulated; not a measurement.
{"formula": "TiMnSn", "space_group": "P6_3/mmc", "property": "relaxed structure and formation energy", "method": {"name": "r²SCAN", "program": "dft", "known_error": "On magnetic metals in our tests, it missed measured formation enthalpies by 0.08 eV per atom and volumes by 2% on average. Its competing phases and elements may have used any of our builds. Put on one zero, their energies agreed within 0.13 meV per atom in nine of ten, but about one magnetic run in fifty ended in another state."}, "notes": ["A learned potential took the relaxation's first steps, and DFT finished it. No distortion of lower symmetry was looked for, except any that an order of spins or orbitals brings, so the crystal may be unstable against one.", "The values with spin–orbit coupling rest on a further run, with no atom moved and the spins started along c. All the others leave it out.", "The hull is built from a list of measured and predicted phases of these elements, in the same method. Most of those were relaxed by a learned potential and then loosely by DFT, which in a few left the potential's cell as it was.", "In our tests the cohesive energies of 22 transition metals missed by 0.4 eV per atom on average, and a compound carries its elements' errors in proportion.", "The states at the Fermi level are averaged over about 0.1 eV.", "r²SCAN puts grey tin, the reference for Sn, about 0.1 eV per atom too far below white tin, the metal (against the real difference in Mehl et al., arXiv:2010.07168). So a metal's formation energy can be about 0.1 eV too high for each Sn atom, as our fit to measured intermetallics also finds, with a wide scatter. That changes its energy above the hull only where elemental Sn is a competing phase.", "r²SCAN can give a metal moments that are too large, or that the real one lacks, and can choose the wrong order.", "r²SCAN's large moments on Mn made several metals' volumes over 5% too large in our tests."], "structure": {"cell": {"a": 4.601, "c": 5.775}, "sites": [["Ti", "2a", 0, 0, 0], ["Mn", "2c", "1/3", "2/3", 0.25], ["Sn", "2d", "1/3", "2/3", 0.75]], "relaxed_in": "r²SCAN", "before_relaxation": {"source": "a calculated one from the Alexandria database", "space_group": "P6_3/mmc", "cell": {"a": 4.574, "c": 5.664}, "sites": [["Ti", "2a", 0, 0, 0], ["Mn", "2c", "1/3", "2/3", 0.25], ["Sn", "2d", "1/3", "2/3", 0.75]]}}, "values": {"formation_energy_eV_per_atom": -0.289, "energy_above_hull_meV_per_atom": 0, "cohesive_energy_eV_per_atom": 4.01, "band_gap_eV": 0.0, "states_at_fermi_level_per_eV_per_atom": 0.6, "unenhanced_sommerfeld_coefficient_mJ_per_K2_per_mol_of_atoms": 1.41, "density_g_per_cm3": 6.95, "volume_Å3_per_atom": 17.64, "magnetic_order": "ferrimagnetic", "kind_of_order_is_decided_in_this_method": true, "net_moment_μB_per_formula_unit": 2.08, "formation_energy_with_spin_orbit_eV_per_atom": -0.289, "band_gap_with_spin_orbit_eV": 0.0, "states_at_fermi_level_with_spin_orbit_per_eV_per_atom": 0.57, "dimensions_of_bonding": 3, "is_polar": false, "nearest_neighbours_Å": {"Mn–Sn": 2.66, "Ti–Ti": 2.89}, "neighbours": {"Ti": "2 Ti at 2.89 Å, 6 Mn at 3.02 Å and 6 Sn at 3.02 Å", "Mn": "5 Sn (3 at 2.66 and 2 at 2.89 Å) and 6 Ti at 3.02 Å", "Sn": "5 Mn (3 at 2.66 and 2 at 2.89 Å) and 6 Ti at 3.02 Å"}, "shortest_distances_of_other_pairs_Å": {"Mn–Mn": 3.92, "Sn–Sn": 3.92}, "lowest_mixture_of_other_formulas": [{"formula": "Mn2TiSn", "space_group": "Fm-3m", "share_of_atoms": 0.667, "formation_energy_eV_per_atom": -0.228, "structure_is_by_analogy": true}, {"formula": "Ti6Sn5", "space_group": "P6_3/mmc", "share_of_atoms": 0.229, "formation_energy_eV_per_atom": -0.397, "structure_is_from": "the Materials Project"}, {"formula": "Ti2Sn3", "space_group": "Cmce", "share_of_atoms": 0.104, "formation_energy_eV_per_atom": -0.303, "structure_is_from": "the Materials Project"}], "energy_above_that_mixture_meV_per_atom": -15}, "notes_on_the_results": {"notes": ["The formation energy is relative to ω-Ti (lower in r²SCAN than its usual form), antiferromagnetic δ-Mn (lower in r²SCAN than its usual form) and grey Sn.", "Another structure of this formula, one built by analogy with a form of TiMnGe, in space group Ima2, lies 34 meV per atom above the crystal."]}, "run_times": {"relaxation_and_ground_state": ["The learned potential PET-OMat, first guess at the structure, which DFT may not use (6 atoms): 7 s on 4 vCPUs (AMD EPYC).", "r²SCAN single point, 2 runs (6 atoms, spin-polarised): 22 s (100 k-points) and 81 s (567 k-points, light settings) on 4 vCPUs (Intel Xeon).", "r²SCAN relaxation (6 atoms, 448 k-points, spin-polarised, 6 steps): 26 s on 4 vCPUs (Intel Xeon).", "r²SCAN relaxation, 4 runs (spin-polarised): from 9 s (6 atoms, 1,089 k-points, 4 steps) to 64 s (24 atoms, 90 k-points, 6 steps) on 16 vCPUs, summing to 1.8 min.", "r²SCAN single point, 7 runs (6 atoms, spin-polarised): from 12 s (567 k-points, light settings) to 24 s (1,089 k-points) on 4 vCPUs (Intel Xeon), summing to 1.9 min.", "r²SCAN single point, 7 runs (spin-polarised): from 14 s (12 atoms, 350 k-points, light settings) to 65 s (24 atoms, 210 k-points) on 16 vCPUs (Intel Xeon), summing to 3.8 min.", "r²SCAN single point with band energies (6 atoms, 1,089 k-points, bands at 176 k-points, spin-polarised): 14 s on 16 vCPUs (Intel Xeon).", "r²SCAN single point with density of states (6 atoms, 245 k-points, 1,960-point k-mesh for the density of states, spin-polarised): 14 s on 4 vCPUs (Intel Xeon).", "r²SCAN+SOC single point with density of states (6 atoms, 245 k-points, 1,960-point k-mesh for the density of states): 19 s on 16 vCPUs (Intel Xeon).", "Together these used 1.9 vCPU-hours."]}}